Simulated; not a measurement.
{"title": "Diffusion of Re through WC, by W vacancies", "series": ["Guests in WC, on the W site", "Re in conducting carbides, on a metal's site"], "method": "Plane-wave PAW DFT in our DFT code, in a neutral periodic cell of the ideal crystal, of fixed size, at 0 K, with no zero-point energy or spin–orbit coupling. The learned potential PET-OMat-S 1.0 proposed starting structures, and gives none of the values. r²SCAN relaxed them with quicker settings: a 2×2×2 k-mesh, a smearing of 0.2 eV, coarser grids, larger cores for a host's late metals, and plane waves that fade out around 390 eV. r²SCAN's energies are single points at those structures, on a 6×6×6 mesh (interpolated from a coarser one) with that cutoff at 450 eV and a search for lower electronic and magnetic states, and are extrapolated from a smearing of 0.1 eV to none. PBEsol, RPBE and optB86b-vdW gave single points on the coarse mesh, with spin only where r²SCAN has moments and with those structures stretched to each one's own lattice, and take r²SCAN's correction for the mesh.", "search": "The potential found 19 forms and tried 110 paths between them. r²SCAN then made 17 relaxations, screened the saddles that could matter by single points, and made 8 climbing-image elastic bands, from bent starts. No saddle's vibrations were calculated. The search allows one vacancy, within 5.2 Å of the guest, and at most one host atom on a wrong site, so it leaves out clusters of vacancies. This is diffusion through the perfect lattice, while in a real film grain boundaries are often much faster.", "definitions": "The migration barrier is the highest saddle of the lowest path found on which the guest can travel without end, over the defect's lowest form. The pair has to travel as a whole, so the vacancy must also get round the guest, or leave it and come back. A binding energy is positive where the two attract. The activation energies are the highest saddle over the lone guest on its site, with and without the cost of making the vacancy, and hold at low temperature while few guests are paired. But where a vacancy costs less than the binding energy, most guests on these sites are paired in equilibrium, so the one with equilibrium vacancies counts from the pair, and equals the migration barrier. Clusters aren't allowed for. A guest that prefers another sort of site has to pay that difference too. A removed host atom goes to a reservoir at either of two limits. Each is where the host meets that pure element (body-centred cubic W; diamond) or, if that comes first, where the other element's vacancies cost nothing. Each method has its own limits, which are named as in r²SCAN. These are outer bounds, which ignore antisites, the host's other compounds and any that the guest would form. A relaxation volume is by how much the defect would swell the crystal at a fixed shape (which the bulk modulus also assumes), and directions are on the conventional cell's three axes.", "known_errors": "Against measurements, the main method's activation energies with equilibrium vacancies, taken at a pure element's chemical potential or midway between the two and not at these records' narrower limits, were 51% off on average (2.25 eV, and at worst 101% too high, for Mo in MoSi₂) for 10 cases in TiC, ZrC, NbC, NiAl, MoSi₂, TiSi₂, CoSi₂ and TiN, and 9 were too high. That misses our mark for the values. The other functionals erred alike. The cell's size and the search's limits explain a part. The rest, which wasn't tested, is probably that real samples are off stoichiometry, and diffuse by clusters of defects or along boundaries. So diffusion in a real film may be many decades faster. The barrier wasn't checked apart from the other terms. In tests, a final mesh 1.6 times as dense moved 9 barriers by 0.01 eV on average (0.4% of their size, and 0.03 eV at most), and 21 vacancies' formation energies by 0.03 eV on average (1.4% of their size, and 0.13 eV at most). Cells of twice the size moved 14 barriers by 0.09 eV on average (3.0% of their size, and 0.39 eV at most), and 12 vacancies' formation energies by 0.07 eV on average (2.3% of their size, and 0.29 eV at most). VASP in our DFT code's place moved 7 barriers by 0.01 eV on average (0.3% of their size, and 0.02 eV at most), and 4 vacancies' formation energies by 0.01 eV on average (0.3% of their size, and 0.02 eV at most). The search can miss a lower path or form. Of 53 routes that a test searched again, twice as hard and with other potentials, 4 ended with a saddle or a resting form over 0.1 eV lower, and 2 with one that much higher, by up to 23% of the barrier. Binding energies are less sure in proportion. The denser mesh moved 7 of them by 0.03 eV on average (9% of their size, and 0.06 eV at most), and the larger cells moved 10 by 0.04 eV (10%, and 0.14 eV at most).", "host": {"name": "WC", "structure": "WC type", "space_group": "P-6m2 (187)", "r²SCAN lattice constants, Å": [2.913, 2.913, 2.836], "r²SCAN bulk modulus, GPa": 404, "supercell": "128 sites, at least 11.34 Å from their images", "formation energy, eV per atom": {"r²SCAN": -0.23, "PBEsol": -0.25, "RPBE": -0.2, "optB86b-vdW": -0.25}, "r²SCAN mean Bader charges, e": {"W": 1.49, "C": -1.49}, "r²SCAN chemical potentials, in eV from the pure elements'": {"W-rich": {"W": 0.0, "C": -0.46}, "C-rich": {"W": -0.46, "C": 0.0}}}, "values": {"migration barrier, eV": {"r²SCAN": 4.19, "PBEsol": 4.22, "RPBE": 4.01, "optB86b-vdW": 4.11}, "vacancy's formation energy, eV": {"against pure W": {"r²SCAN": 6.5, "PBEsol": 6.75, "RPBE": 6.06, "optB86b-vdW": 6.54}, "W-rich": {"r²SCAN": 6.5, "PBEsol": 6.75, "RPBE": 6.06, "optB86b-vdW": 6.54}, "C-rich": {"r²SCAN": 6.04, "PBEsol": 6.26, "RPBE": 5.66, "optB86b-vdW": 6.05}}, "activation energy with equilibrium vacancies, eV": {"W-rich": {"r²SCAN": 10.57, "PBEsol": 10.84, "RPBE": 9.96, "optB86b-vdW": 10.52}, "C-rich": {"r²SCAN": 10.11, "PBEsol": 10.35, "RPBE": 9.55, "optB86b-vdW": 10.03}}, "binding energy of the lowest pair, eV": {"r²SCAN": 0.12, "PBEsol": 0.13, "RPBE": 0.12, "optB86b-vdW": 0.14}, "activation energy at a fixed concentration of vacancies, eV": {"r²SCAN": 4.07, "PBEsol": 4.09, "RPBE": 3.89, "optB86b-vdW": 3.98}, "r²SCAN binding energy of a pair 5.05 Å apart, partly with the quicker settings, eV": 0.0, "the path's highest hop that moves the guest": {"in which": "the guest moves 2.71 Å", "its top over the lowest pair, eV": {"r²SCAN": 3.64, "PBEsol": 3.69, "RPBE": 3.38, "optB86b-vdW": 3.55}}, "directions": "That barrier is for travel along [0 0 1] or any equivalent. A vacancy that goes further than 5.2 Å from the guest wasn't tried, and might open more directions at that barrier.", "migration barrier in all three dimensions (an upper bound), eV": {"r²SCAN": 4.7, "PBEsol": 4.74, "RPBE": 4.48, "optB86b-vdW": 4.59}, "agreement": "r²SCAN, PBEsol, RPBE and optB86b-vdW put the migration barrier from 4.01 to 4.22 eV, a spread of 5% of r²SCAN's value."}, "rates": {"about": "Each is log₁₀ of a rate in s⁻¹, as ν exp(−E/kT) with that functional's energy. ν is 3.7 THz, the frequency in a sine-shaped well of the limiting hop's r²SCAN height, length and mass. That leaves out the entropy and the number of equivalent hops, which can add two or more decades, and an error of 0.1 eV is 0.75 decades at 400 °C.", "one pair's passages over the highest saddle": {"100 °C": {"r²SCAN": -44.0, "PBEsol": -44.4, "RPBE": -41.6, "optB86b-vdW": -43.0}, "400 °C": {"r²SCAN": -18.8, "PBEsol": -19.0, "RPBE": -17.5, "optB86b-vdW": -18.2}, "800 °C": {"r²SCAN": -7.1, "PBEsol": -7.2, "RPBE": -6.3, "optB86b-vdW": -6.8}}}, "the lowest form, in r²SCAN": {"form": "The guest is on a site of W, 0.06 Å from its centre. Empty site: W (2.8 Å from the guest).", "guest's nearest atoms' distances, Å": {"C": [2.18, 2.18, 2.18, 2.21, 2.21, 2.21]}, "guest's Bader charge, e": 1.08, "guest's Bader volume, Å³": 12.8, "guest's moment, μB": 0.0, "relaxation volume, Å³": -3.5, "atoms around the guest (x y z from it, Å)": "C 1.52 -0.88 1.29; C 0.00 1.75 1.29; C -1.52 -0.88 1.29; C 0.00 1.66 -1.45; C -1.44 -0.83 -1.45; C 1.44 -0.83 -1.45; W 0.00 0.00 -2.91; W -1.46 -2.51 -0.06; W 1.45 2.52 -0.06; W -1.45 2.52 -0.06; W -2.91 -0.01 -0.06; W 2.91 -0.01 -0.06; W 1.46 -2.52 -0.06"}, "the highest saddle, in r²SCAN": {"on a hop in which": "an atom of W moves 2.85 Å", "that atom's nearest atoms' distances, Å": {"C": [1.95, 1.98, 2.39, 2.46, 2.47, 2.52], "W": [2.47]}, "guest's nearest atoms' distances, Å": {"C": [2.14, 2.18, 2.19, 2.2, 2.21, 2.21]}, "guest's Bader charge, e": 1.07, "guest's Bader volume, Å³": 12.6, "guest's moment, μB": 0.0, "relaxation volume, Å³": -0.7, "atoms around the guest (x y z from it, Å)": "C 1.44 -0.94 1.27; C -1.51 -0.87 1.30; C -1.43 -0.82 -1.44; C 1.46 -0.83 -1.43; C 0.06 1.74 1.36; C 0.01 1.68 -1.44; W 0.01 0.01 -2.88; W -1.45 -2.50 -0.04; W -2.90 0.01 -0.04; W -1.43 2.53 -0.03; W 2.92 0.00 0.03; W 1.46 -2.53 -0.05; W 1.46 2.56 -0.04; W 1.40 0.28 2.83"}, "path": {"about": "Energies here are r²SCAN's with the quicker settings, over form A, which is the lowest with the final ones. These hops can be repeated without end, and each round advances the guest by 2.84 Å along [0 0 1] on average.", "forms": {"A": {"energy, eV": 0.0, "form": "The guest is on a site of W, 0.06 Å from its centre. Empty site: W (2.8 Å from the guest)."}, "B": {"energy, eV": 0.07, "form": "The guest is on a site of W, 0.01 Å from its centre. Empty site: W (4.1 Å from the guest)."}, "C": {"energy, eV": 0.26, "form": "The guest is on a site of W, 0.02 Å from its centre. Empty site: W (2.9 Å from the guest)."}}, "hops": [{"from": "A", "to": "B", "in which": "an atom of W moves 2.85 Å", "top, eV": 4.17}, {"from": "B", "to": "C", "in which": "an atom of W moves 2.65 Å", "top, eV": 4.01}, {"from": "C", "to": "B", "in which": "an atom of W moves 2.65 Å", "top, eV": 4.01}, {"from": "B", "to": "A", "in which": "an atom of W moves 2.85 Å", "top, eV": 4.17}, {"from": "A", "to": "A", "in which": "the guest moves 2.71 Å", "top, eV": 3.6}]}, "run_times": ["r²SCAN relaxation of the perfect supercell, in our DFT code (128 atoms): 47 s on 16 vCPUs (AMD EPYC).", "r²SCAN single points at the full cutoff, on the fine mesh with a search for lower electronic states, and on the coarse mesh, in our DFT code, 2 runs (127 to 128 atoms): 473 to 493 s each on 16 vCPUs (AMD EPYC).", "single points in PBEsol, RPBE, optB86b-vdW, in our DFT code, 2 runs (127 to 128 atoms): 100 to 138 s each on 8 vCPUs (AMD EPYC).", "relaxations of a reference crystal or molecule in each functional, in our DFT code, 8 runs (1 to 8 atoms): 5 to 17 s each on 8 vCPUs (AMD EPYC).", "a search for forms and paths with the learned potential PET-OMat-S 1.0, which only proposes structures (127 atoms): 923 s on 8 vCPUs (Intel Xeon).", "a stretch of the search for the lowest path, which is many r²SCAN relaxations and elastic bands, in our DFT code (127 atoms): 205 s on one H100.", "r²SCAN single points at the full cutoff, on the fine mesh with a search for lower electronic states, and on the coarse mesh, in our DFT code, 7 runs (127 to 128 atoms): 29 to 55 s each on one H100.", "single points in PBEsol, RPBE, optB86b-vdW, in our DFT code, 2 runs (127 to 128 atoms): 10 to 91 s each on one H100.", "a search for single sites' forms with the learned potential PET-OMat-S 1.0, which only proposes structures, 2 runs (127 to 128 atoms): 107 to 351 s each on 4 vCPUs (AMD EPYC).", "r²SCAN relaxations of one site, in our DFT code, 2 runs (127 to 128 atoms): 47 to 220 s each on 8 vCPUs (AMD EPYC, Intel Xeon 6975P-C)."]}